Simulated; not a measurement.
{"formula": "TaCo3", "space_group": "R-3m", "property": "electron–phonon coupling and superconductivity", "method": {"name": "An attempt at harmonic phonons and their coupling to the electrons by linear response in r²SCAN, without spin–orbit coupling, and then at the isotropic Eliashberg equations, with an assumed μ* of 0.13, the conventional value (arXiv:cond-mat/9604124), which we take at the phonons' root mean square energy", "program": "dft", "known_error": "In our tests on 39 superconductors it gave 0.3 to 5.5 times the measured transition temperature, and typically 1.3 times, on 20 its λ was typically 1.5 times the value inferred from experiment, and a few metals that hardly superconduct, or don't, got transitions of up to 12 K."}, "notes": ["Spin–orbit coupling is left out, which may matter with Ta.", "The remaining notes are on the crystal's structure and ground state.", "r²SCAN puts the magnetic metals Cr, Fe and Co too low in energy beside many of their compounds, so one that has been made can seem unstable, most of all where that element is among its competing phases.", "r²SCAN can give a metal moments that are too large, or that the real one lacks, and can choose the wrong order."], "caution": "Some of these results are doubtful; see the notes after them.", "values": {"electron_phonon_coupling_lambda": null, "superconducting_temperature_K": null}, "structure": {"cell": {"a": 5.129, "c": 18.711}, "sites": [["Ta", "3a", 0, 0, 0], ["Ta", "6c", 0, 0, 0.218], ["Co", "9e", 0.5, 0, 0], ["Co", "18h", 0.1753, 0.8247, 0.1102]], "relaxed_in": "r²SCAN", "starting_structure": "a measured one from the Crystallography Open Database"}, "ground_state": {"method": "r²SCAN", "program": "dft", "energy_above_hull_meV_per_atom": 21, "magnetic_order": "ferromagnetic"}, "notes_on_the_results": {"notes": ["No value is given. The ground state has moments, which a run in PBEsol didn't keep, and this calculation is of the crystal without them.", "The run's numbers follow all the same. They may be far off.", "The DFT code relaxed the crystal again in r²SCAN, where its volume is 1.6% smaller. Linear response gave its harmonic phonons and their coupling to the electrons, on a mesh that stands for a supercell 13 Å wide. The electrons' smearing of 0.4 eV, with which the phonons were calculated, can hide a weak charge-density wave. For the sums over the Fermi surface, the phonons and their coupling were interpolated onto a much denser mesh.", "Coupling: λ = 0.19, with 0.72 states per eV per atom at r²SCAN's Fermi level. The phonons that couple have a logarithmic mean of 25.8 meV and a root mean square of 28.2 meV, so λ⟨ω²⟩ = 151 meV². That product goes inversely as the mass of the atoms that move, so it weighs light atoms most, and compares the strength of scattering only between crystals of like masses. The highest phonon is 38.8 meV.", "Phonons under 28.4 meV give half of λ. By wavevector, the 48% of the zone that couples most strongly gives half. The three lowest of the 36 branches give 7%. By the atoms that move, Ta gives 0.04 and Co gives 0.15.", "Transition: the isotropic Eliashberg equations give none down to 0.1 K with an assumed repulsion of μ* = 0.13, or even 0.10.", "The coupling makes the electrons 1 + λ = 1.19 times as heavy, and with that their heat capacity over the temperature is γ = 8.13 mJ/(mol K²) per formula unit. The bands alone give a plasma energy of E = 3.8 eV and a Fermi speed of v = 0.30 × 10⁶ m/s, in the mean over directions. With no isotropic transition, no gap, penetration depth or coherence length is given.", "With an eighth of the points on the mesh for the Fermi surface, λ comes out 3% higher. The density of states on the mesh for the Fermi surface is 3% below the converged one, so λ is probably about as much too low. The figure that is given for the states at the Fermi level is the converged one, and not the mesh's. The phonons' own mesh wasn't refined. At q = (0, 0, 1.5) and q = (0.5, 0, 0.5) in the reciprocal axes of the cell that is given, where a distortion would double the primitive cell, the phonons are merely interpolated, so an instability there could be missed."]}, "run_times": {"this_property": ["r²SCAN single point, 2 runs (12 atoms): 5 s (108 k-points) and 11 s (700 k-points) on 4 vCPUs.", "r²SCAN relaxation (12 atoms, 320 k-points, 6 steps): 16 s on 4 vCPUs (Intel Xeon 6975P-C).", "r²SCAN DFPT electron–phonon coupling with its ground state, Boltzmann resistivity and Eliashberg equations (12 atoms, 128 k-points, 16-point q-mesh, 3,456-point fine k- and q-mesh): 4.8 h on 60 vCPUs (Intel Xeon).", "Together these used 286 vCPU-hours."]}}